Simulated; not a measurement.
{"formula": "Ca4AsS2Br", "space_group": "I4/mmm", "property": "Bader charges", "method": {"name": "r²SCAN+rVV10, with Bader's analysis of the density", "program": "our DFT code", "known_error": "In our tests on over 100 crystals, our DFT code's and VASP's mean charges of an element differed by 0.01 e in the median, and by about 0.3 e at most, in perchlorates, where our DFT code's match a calculation with all the electrons."}, "notes": ["A Bader charge is not an oxidation state: in a salt it's usually smaller, and in an alloy it also counts how the atoms share the space.", "Our own script averages the atoms' charges, and gives any maximum of the density on a bond between two like atoms of a non-metal or metalloid to those atoms.", "The remaining notes are on the crystal's structure and ground state.", "The gap in r²SCAN+rVV10 is typically 20 to 30% too narrow, by our tests."], "values": {"mean_charges_e": {"Ca": 1.48, "As": -1.98, "S": -1.54, "Br": -0.87}, "mean_basin_volumes_Å3": {"Ca": 13.8, "As": 39.7, "S": 35.0, "Br": 33.5}}, "structure": {"cell": {"a": 5.808, "c": 11.759}, "sites": [["Ca", "4c", 0, 0.5, 0], ["Ca", "4e", 0, 0, 0.2375], ["As", "2a", 0, 0, 0], ["S", "4d", 0, 0.5, 0.25], ["Br", "2b", 0, 0, 0.5]], "relaxed_in": "r²SCAN+rVV10", "starting_structure": "a calculated one from the Alexandria database"}, "ground_state": {"method": "r²SCAN+rVV10", "program": "our DFT code", "energy_above_hull_meV_per_atom": 42, "magnetic_order": "none"}, "run_times": {"this_property": ["Our DFT code, r²SCAN+rVV10 single point with Bader charges (8 atoms, 200 k-points): 19 s on 4 vCPUs (Intel Xeon)."]}}